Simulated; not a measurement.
{"formula": "NH4FeBP2O8(OH)", "space_group": "P2_1/c", "property": "band gap and magnetic moments under pressure", "method": {"name": "r²SCAN+U (U = 2.5 eV on Fe), from cells of slightly less and more volume with the shape and atoms relaxed, at 0 K", "program": "dft", "known_error": "In our tests of r²SCAN on nine mostly stiff crystals without moments, the gap's dE/d ln V was on average 1.0 eV from the measured one and its dE/dP 7 meV per GPa, though a soft crystal's error per GPa can be many times that, and those tests say nothing of a magnet's slopes."}, "notes": ["The remaining notes are on the crystal's structure and ground state.", "In our tests on oxides, the gap in r²SCAN with a U missed measured ones by 0.5 eV on average, and was about as often too wide as too narrow.", "r²SCAN+U can choose the wrong magnetic order, or give one to a crystal that really has none."], "structure": {"cell": {"a": 9.47, "b": 8.265, "c": 9.764, "beta": 103.13}, "sites": [["N", "4e", 0.1747, 0.0932, 0.0686], ["H", "4e", 0.1088, 0.1874, 0.0266], ["H", "4e", 0.1389, 0.0463, 0.1532], ["H", "4e", 0.1738, 0.005, -0.006], ["H", "4e", 0.2776, 0.1353, 0.1068], ["H", "4e", 0.3963, 0.0836, 0.5019], ["Fe", "4e", 0.2111, 0.6563, 0.934], ["B", "4e", 0.3323, 0.0661, 0.6902], ["P", "4e", 0.0772, 0.5572, 0.2053], ["P", "4e", 0.4207, 0.7442, 0.7229], ["O", "4e", 0.0732, 0.514, 0.8047], ["O", "4e", 0.0865, 0.6623, 0.0789], ["O", "4e", 0.1165, 0.6479, 0.3461], ["O", "4e", 0.1873, 0.0867, 0.7162], ["O", "4e", 0.3123, 0.0519, 0.5357], ["O", "4e", 0.3501, 0.632, 0.8109], ["O", "4e", 0.3638, 0.7186, 0.5666], ["O", "4e", 0.407, 0.5757, 0.2642], ["O", "4e", 0.4117, 0.2146, 0.7384]], "relaxed_in": "r²SCAN+U (U = 2.5 eV on Fe)", "starting_structure": "a measured one from the Crystallography Open Database"}, "values": {"gap_slope_with_pressure_meV_per_GPa": null, "gap_slope_with_log_volume_eV": null, "least_direct_gap_slope_with_log_volume_eV": null, "log_moment_slope_with_log_volume": null, "hydrostatic_bulk_modulus_GPa": null}, "ground_state": {"method": "r²SCAN+U", "program": "dft", "energy_above_hull_meV_per_atom": 0, "band_gap_eV": 3.04, "magnetic_order": "antiferromagnetic"}, "notes_on_the_results": {"notes": ["Under pressure the structure rearranges, with atoms moving by up to 0.14 Å, so the numbers that follow may be far off, and don't count as results. With 2% less and more volume (steps of 0.02 in ln V), and the shape and atoms relaxed, in the same magnetic order, the pressure changes by +0.65 and −0.73 GPa, which is a bulk modulus of 34.5 GPa. Each 1% of volume changes a by 0.31%, b by 0.55% and c by 0.30%, and the angles too. The r²SCAN+U gap changes by +31 meV when squeezed and by −34 meV when stretched, so dE/d ln V is −1.62 eV and dE/dP is 46.8 meV per GPa. The gap stays direct, so the least direct gap has nearly the same slope. The integral of the spin density's size, which is 0.26 μB per atom, changes by 0.00% when squeezed and by 0.00% when stretched, so d ln m/d ln V is 0.00."]}, "run_times": {"this_property": ["r²SCAN+U relaxation in a fixed cell, 9 runs (76 atoms, 60 k-points, spin-polarised): from 1.9 min to 8.0 min (both of those: 6 steps) on 16 vCPUs, summing to 45 min.", "r²SCAN+U single point with band energies, 3 runs (76 atoms, 60 k-points, bands at 29 k-points, spin-polarised): 1.9 to 3.6 min each on 16 vCPUs (Intel Xeon), summing to 8.4 min.", "Together these used 14 vCPU-hours."]}}